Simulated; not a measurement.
{"title": "Selective deposition: H₂ [hydrogen] on what MoCp₂H₂ [bis(cyclopentadienyl)dihydridomolybdenum] leaves on amorphous SiO₂ with 4.1 OH per nm²", "notation": "A star marks what is bound to the surface. Cp is cyclopentadienyl. Where an atom is called the face's, it may be the fragment's.", "series": [{"series": "Selective deposition: H₂ [hydrogen] on what MoCp₂H₂ [bis(cyclopentadienyl)dihydridomolybdenum] leaves on each surface", "what_changes": "the surface"}, {"series": "Selective deposition: H₂ [hydrogen] on what each precursor leaves on amorphous SiO₂ with 4.1 OH per nm²", "what_changes": "the precursor"}, {"series": "Selective deposition: each co-reactant on what MoCp₂H₂ [bis(cyclopentadienyl)dihydridomolybdenum] leaves on amorphous SiO₂ with 4.1 OH per nm²", "what_changes": "the co-reactant"}], "method": {"slab": "The slab was cut from a glass that the learned potential PET-MAD-S 1.6 quenched from the melt, and that r²SCAN+rVV10 relaxed to zero stress. Its lower part is held, and the cut bonds there are capped with H or OH. That potential chose which silanols to condense, and annealed the top, and r²SCAN+rVV10 then chose among several forms. It carries the product of the fastest first reaction that was found, O–H* + MoCp₂H₂ → O–MoH(C₅H₅)₂* + H₂. For this record DFT relaxed all but the 34 held atoms of the slab's 122 (MoSi₂₉C₁₀H₂₂O₆₀), in a periodic cell of 12.05 by 12.04 Å at 91° (1.45 nm²) that is 27.5 Å high.", "dft": "Plane-wave PAW DFT, with a cutoff of 540 eV (around which the plane waves fade out), the Γ point alone, Gaussian smearing of 0.01 eV and a dipole correction. Each gas is one molecule in a box, at the same cutoff. Structures were converged on r²SCAN+rVV10's own forces, to 0.03 eV/Å unless a doubt says otherwise, by our optimiser, in which a learned potential only chooses the next point. Each energy is then a single point with a search for lower electronic states, magnetic ones included. The values in HSE06-D3(BJ), optB88-vdW, rev-vdW-DF2 and ωB97M-V are such single points on r²SCAN+rVV10's structures, and not those methods' own minima or saddles.", "search_for_poses": "The bound state is the lowest unreacted one that the searches for reactions met, so only places near the reacting sites were tried.", "search_for_reactions": "The sorts of reaction were chosen by rule, from the molecule's groups and the face's sites. Each was searched with the potential PET-MAD (PET-MAD-S 1.6, learned from r²SCAN without spin), with D3(BJ) added, from many docked starts at a few sites of each kind, by climbing from half-made bonds and by driving them. A second search with a learned potential proposed further paths. DFT followed the likeliest paths of the likeliest sorts, going by their tops and by how firmly their products are held. A product is its own path's, where one was joined, and a lower one may lie at another site. No barrier was searched for between the gas, the bound state and a path's own start. A lower path, or another reaction altogether, may exist.", "warnings": "The optimiser's points go through the program's interface for dynamics, which can warn of a trajectory's energy whenever the search jumps to an unrelated structure. A real change of electronic state at a given structure shows against its single point, and is then listed as a doubt.", "states": "All of these are r²SCAN+rVV10's, unless a key names another method. An atom's number is its place in the cell, and a bonded neighbour is any atom within about 1.3 times the sum of the covalent radii, which at a saddle can be a mere contact. Energies count from the surface before the step, with any arriving gas far away. An imaginary wavenumber is from DFT's curvature along a direction that the optimiser's model gave, so its size is a lower limit. A slab's gap and edges are those of the whole thin slab at its k-points, surface states and underside included, so they aren't the material's own. Where a molecule has no bound empty level, its LUMO is a state of its box. The dipole is the whole cell's, and is positive where its positive end is on top. Lists of vibrations hold the other atoms still, and so can give a smaller imaginary one. Positions are those of the molecule and the atoms that hold it, with the vacuum along +z."}, "known_errors": ["This method's transition states missed our check against measurements: r²SCAN+rVV10 put 18 of 19, mostly of small molecules on silicon and metals, lower against the gas than experiments do, and was off by 0.38 eV on average (76% of their mean size, or 3.7 decades in a rate at 250 °C), and rev-vdW-DF2 by 0.30 eV (59%). A second check judged r²SCAN+rVV10's mean errors by pass marks that we fixed beforehand. Its measurements are mostly of small molecules, and its desorptions mostly of weakly bound ones, near 200 K. The 55 free-energy barriers to desorption from metals were 22% off, mostly too high, which passes, but is no better than guessing one value for all (rev-vdW-DF2 was 30% off, mostly too low, and misses). Without Au and Ag r²SCAN+rVV10's error is 32%, which would miss. The 31 on bare oxides and graphite were 18% off, which passes (rev-vdW-DF2 was 29% off, and misses). The 20 prefactors of desorption were 1.5 decades off, mostly too high, which only just passes, but is no better than guessing one value for all. The 16 free-energy barriers to a first reaction on metals were 26% off, mostly too low, which misses (rev-vdW-DF2 was 26% off, mostly too low, and misses). The 14 free-energy barriers to a layer's decomposition on metals were 51% off, mostly too high, which misses, and is no better than guessing one value for all (rev-vdW-DF2 was 50% off, and misses). The worst was four times too high, in a perfect layer that left its fragments no free site, and 3 more layers gave no value. The 10 chances that a precursor reacts at a collision were 4.2 decades off, too high in 8, which misses, and is no better than guessing one value for all (rev-vdW-DF2 was 4.0 decades off, too high in 8, and misses). About half of those references are our estimates from the dose that saturates a face, whereas the calculation is for its best site. The 12 chances that H₂ or CH₄ reacts at a collision with a metal were 1.6 decades off, too high in 12, which passes (rev-vdW-DF2 was 1.0 decades off, too high in 10, and passes). The 43 full layers' densities were 27% off, which misses. On metals the outcome was right for 42 of 43 molecules that react on heating, and 18 of 27 that leave whole, which misses. Another 5 of its slowest cases hadn't ended. No rate was checked for a precursor of Mo, Ru or Hf, on a native oxide, or for any precursor on a layer.", "In r²SCAN+rVV10, 39 bound states moved by 0.02 eV on average (1% of the binding), and by 0.2 eV at most. The tops of 34 fastest reactions moved by 0.11 eV (11% of the barrier): four were lower by 0.1 to 0.5 eV, and three were higher, the worst by 0.8 and 1.2 eV. Once a slower reaction's top fell by 0.5 eV, which made it the fastest. Both searches share their potentials and their rules for sites, so they can miss the same path.", "Outside the rates, energies are electronic ones, extrapolated to no smearing, with no zero-point, thermal or entropy terms and no spin–orbit coupling. They hold for this slab and coverage, and the slab's size wasn't varied for this case.", "The face is one ideal slab, without steps, defects or impurities other than any that its description names, and it carries one such molecule in each cell.", "These are calculated steps on ideal slabs, and no forecast of whether or where a film grows, even where the methods agree. A rule that we built on such steps called 22 of 50 published cases of selective deposition rightly (44%), where always saying “no selectivity” gets 25.", "The SiO₂ slab isn't in its lowest form. The values here count from the slab as it was prepared, unless they say otherwise."], "doubts": ["This is one patch of 1.5 nm² of one glass, whose sites differ from each other and from other patches'. It has strained small rings, and hollows about 5 Å deep.", "The fragment is taken as given. By r²SCAN+rVV10 at 250 °C and 10 Pa it forms at 10^-2.7 s⁻¹ for each site. That first reaction has doubts of its own."], "binding": {"value": {"quantity": "adsorption energy, which is negative where it binds. With its sign turned it's the barrier to desorption, if none lies in the way of adsorption", "eV": {"r²SCAN+rVV10": -0.14, "HSE06-D3(BJ)": -0.17, "optB88-vdW": -0.16, "rev-vdW-DF2": -0.14, "ωB97M-V": -0.14}, "agreement": "The slab's 5 methods with dispersion agree on the sign, and span 0.03 eV, or 21% of r²SCAN+rVV10's value."}, "held_by": "no bond or hydrogen bond, going by distances", "shortest_distances_Å": {"its H to the face's H": 2.27}, "states": {"the surface alone": {"bonded_neighbours_Å": {"H93": "O92 0.96"}, "bader_charges_e": {"H93": 0.6}, "gap_eV": {"r²SCAN+rVV10": 2.55, "HSE06-D3(BJ)": 3.6}, "band_edges_from_the_vacuum_eV": {"r²SCAN+rVV10": {"highest_filled": -4.35, "lowest_empty": -1.8}, "HSE06-D3(BJ)": {"highest_filled": -4.93, "lowest_empty": -1.33}}, "dipole_e_Å": -0.03}, "the free molecule": {"bonded_neighbours_Å": {"H123": "H124 0.74", "H124": "H123 0.74"}, "bader_charges_e": {"H123": 0.0, "H124": 0.0}, "homo_lumo_gap_eV": {"r²SCAN+rVV10": 10.91, "HSE06-D3(BJ)": 11.49}}, "the bound molecule": {"bonded_neighbours_Å": {"H93": "O92 0.96", "H123": "H124 0.75", "H124": "H123 0.75"}, "bader_charges_e": {"H93": 0.61, "H123": -0.03, "H124": 0.03, "sum over the atoms from the gas": 0.0}, "gap_eV": {"r²SCAN+rVV10": 2.54, "HSE06-D3(BJ)": 3.58}, "dipole_e_Å": -0.08}}, "vibrations": {"method": "r²SCAN+rVV10, harmonic, with imaginary wavenumbers written as negative", "moving_atoms": "H2", "zero_point_energy_less_the_reactants_eV": 0.06, "wavenumbers_per_cm": [4353, 383, 288, 181, 161, 90]}, "positions_Å": "O92 11.21 0.86 15.82; H93 11.00 1.54 16.46; H123 9.94 3.00 17.83; H124 9.34 2.89 17.39"}, "reactions": [{"sort": "scission of its H–H bond across the fragment's bond to the face", "equation": "MoH(C₅H₅)₂* + H₂ → MoH₂(C₅H₅)₂* + H*, with that H on an atom that held the fragment, and then MoC₁₀H₁₂ leaves to the gas", "outcome": "DFT's search first gave no path. All the structures that it had calculated, on any proposed path, were then linked to their near neighbours. The top that is given is the highest structure on the lowest such chain from the whole molecule to a product of this sort, perhaps at another site. That product lies at about -0.3 eV in r²SCAN+rVV10, but the products that are given are the first search's. Any doubts or notes on a saddle or a path are the first search's. The by-product was then taken away and the rest relaxed by DFT, with no saddle for its leaving searched for.", "doubts": ["Its top is the highest structure on the lowest way through all that DFT's search calculated, and may be no true saddle.", "Some of these results are doubtful; see the notes after them."], "values": [{"quantity": "barrier, from the bound molecule to the approximate top", "eV": {"r²SCAN+rVV10": 1.22, "HSE06-D3(BJ)": 1.23, "optB88-vdW": 1.22, "rev-vdW-DF2": 1.21, "ωB97M-V": 1.26}, "agreement": "The slab's 5 methods with dispersion span 0.05 eV, or 4% of r²SCAN+rVV10's value."}, {"quantity": "energy of the approximate top, from the reactants apart", "eV": {"r²SCAN+rVV10": 1.08, "HSE06-D3(BJ)": 1.07, "optB88-vdW": 1.06, "rev-vdW-DF2": 1.07, "ωB97M-V": 1.12}, "agreement": "The slab's 5 methods with dispersion agree on the sign, and span 0.06 eV, or 6% of r²SCAN+rVV10's value."}, {"quantity": "reaction energy with all the products on the surface, from the reactants apart", "eV": {"r²SCAN+rVV10": -0.31, "HSE06-D3(BJ)": -0.48, "optB88-vdW": -0.15, "rev-vdW-DF2": -0.24, "ωB97M-V": -0.3}, "agreement": "The slab's 5 methods with dispersion agree on the sign, and span 0.33 eV, or 106% of r²SCAN+rVV10's value."}, {"quantity": "reaction energy with the by-product in the gas, from the reactants apart", "eV": {"r²SCAN+rVV10": 0.87, "HSE06-D3(BJ)": 0.81, "optB88-vdW": 1.23, "rev-vdW-DF2": 0.86, "ωB97M-V": 0.92}, "agreement": "The slab's 5 methods with dispersion agree on the sign, and span 0.42 eV, or 48% of r²SCAN+rVV10's value."}, {"quantity": "desorption energy of the by-product, which includes the surface's relaxation afterwards, with no barrier searched for", "eV": {"r²SCAN+rVV10": 1.19, "HSE06-D3(BJ)": 1.29, "optB88-vdW": 1.38, "rev-vdW-DF2": 1.1, "ωB97M-V": 1.21}, "agreement": "The slab's 5 methods with dispersion agree on the sign, and span 0.28 eV, or 24% of r²SCAN+rVV10's value."}], "states": [{"state": "the approximate top", "lengths_Å": {"H124–O98": 2.15, "Mo101–H123": 2.48, "H123–H124": 0.76, "Mo101–O98": 2.92}, "bonded_neighbours_Å": {"O98": "Si74 1.57", "Mo101": "H122 1.66, 10 C at 2.23 to 2.35", "H123": "H124 0.76", "H124": "H123 0.76"}, "bader_charges_e": {"O98": -1.56, "Mo101": 1.47, "H123": -0.04, "H124": 0.04}, "gap_eV": {"r²SCAN+rVV10": 1.49, "HSE06-D3(BJ)": 2.53}, "dipole_e_Å": 0.16}, {"state": "the surface after the step", "is": "a minimum", "energy_eV": -0.31, "lengths_Å": {"H124–O98": 1.01, "Mo101–H123": 1.7, "H123–H124": 1.52, "Mo101–O98": 3.47}, "bonded_neighbours_Å": {"O98": "H124 1.01, Si74 1.61", "Mo101": "H122 1.68, H123 1.70, 10 C at 2.24 to 2.34", "H123": "Mo101 1.70", "H124": "O98 1.01"}, "bader_charges_e": {"O98": -1.48, "Mo101": 1.34, "H123": -0.32, "H124": 0.59, "sum over the atoms from the gas": 0.27}, "gap_eV": {"r²SCAN+rVV10": 2.75, "HSE06-D3(BJ)": 3.49}, "band_edges_from_the_vacuum_eV": {"r²SCAN+rVV10": {"highest_filled": -4.47, "lowest_empty": -1.72}, "HSE06-D3(BJ)": {"highest_filled": -5.0, "lowest_empty": -1.5}}, "dipole_e_Å": -0.33}, {"state": "the product without its by-product", "bonded_neighbours_Å": {"O98": "H124 0.96, Si74 1.63", "H124": "O98 0.96"}, "bader_charges_e": {"O98": -1.43, "H124": 0.62}, "gap_eV": {"r²SCAN+rVV10": 6.19, "HSE06-D3(BJ)": 7.32}, "dipole_e_Å": -0.34}], "vibrations_at_its_top": {"method": "r²SCAN+rVV10, harmonic, with imaginary wavenumbers written as negative", "moving_atoms": "H3MoO", "zero_point_energy_less_the_reactants_eV": 0.09, "wavenumbers_per_cm": [4149, 1945, 853, 848, 800, 613, 475, 416, 401, 305, 296, 270, 237, 218, -403]}, "positions_Å": {"the approximate top": "Si74 7.36 1.97 14.89; O98 7.21 2.98 16.09; Mo101 4.70 4.26 16.87; H123 5.01 1.87 17.48; H124 5.71 1.90 17.20", "the product without its by-product": "Si74 7.39 1.82 14.83; O98 7.21 2.83 16.10; H124 6.96 2.45 16.95"}, "notes_on_the_results": {"doubts": ["Its by-product was taken away and the rest relaxed. A short scan of any bond that held it met nothing harder than the reaction itself, but no saddle was searched for, so the rate is an upper limit."]}}, {"sort": "transfer of its hydrogen to the fragment's C₅H₅", "equation": "MoH(C₅H₅)₂* + H₂ → MoH₂(C₅H₅)* + CpH", "outcome": "DFT joined no sound path from the reactants to the product. Nor did it find a saddle near the proposed top.", "doubts": ["Some of these results are doubtful; see the notes after them."], "values": [{"quantity": "barrier, from the bound molecule to the constrained top", "eV": {"r²SCAN+rVV10": 1.87, "HSE06-D3(BJ)": 1.95, "optB88-vdW": 1.94, "rev-vdW-DF2": 1.86, "ωB97M-V": 2.28}, "agreement": "The slab's 5 methods with dispersion span 0.42 eV, or 22% of r²SCAN+rVV10's value."}, {"quantity": "energy of the constrained top, from the reactants apart", "eV": {"r²SCAN+rVV10": 1.73, "HSE06-D3(BJ)": 1.79, "optB88-vdW": 1.78, "rev-vdW-DF2": 1.72, "ωB97M-V": 2.14}, "agreement": "The slab's 5 methods with dispersion agree on the sign, and span 0.42 eV, or 24% of r²SCAN+rVV10's value."}, {"quantity": "reaction energy with the by-product in the gas, from the reactants apart", "eV": {"r²SCAN+rVV10": 2.04, "HSE06-D3(BJ)": 1.97, "optB88-vdW": 2.08, "rev-vdW-DF2": 2.04, "ωB97M-V": 2.08}, "agreement": "The slab's 5 methods with dispersion agree on the sign, and span 0.11 eV, or 5% of r²SCAN+rVV10's value."}], "states": [{"state": "the constrained top", "lengths_Å": {"H124–C113": 1.48, "Mo101–H123": 1.69, "H123–H124": 1.25, "Mo101–C112": 2.38, "Mo101–C113": 2.21, "Mo101–C114": 2.42, "Mo101–C115": 3.11, "Mo101–C116": 3.08}, "bonded_neighbours_Å": {"Mo101": "H122 1.66, H124 1.68, H123 1.69, O98 2.12, 8 C at 2.21 to 2.42", "C112": "H117 1.08, C113 1.45, C116 1.46, Mo101 2.38", "C113": "H118 1.09, C112 1.45, C114 1.45, Mo101 2.21", "C114": "H119 1.08, C113 1.45, C115 1.46, Mo101 2.42", "C115": "H120 1.08, C116 1.36, C114 1.46", "C116": "H121 1.08, C115 1.36, C112 1.46", "H123": "Mo101 1.69", "H124": "Mo101 1.68"}, "bader_charges_e": {"Mo101": 1.56, "C112": -0.16, "C113": -0.16, "C114": -0.14, "C115": -0.04, "C116": -0.02, "H123": -0.16, "H124": 0.02}, "gap_eV": {"r²SCAN+rVV10": 2.29, "HSE06-D3(BJ)": 3.16}, "dipole_e_Å": -0.02}, {"state": "the surface after the step", "is": "a minimum", "lengths_Å": {"Mo101–H123": 1.67}, "bonded_neighbours_Å": {"Mo101": "H123 1.67, H122 1.67, O98 2.02, O96 2.35, C112 2.16, C113 2.17, C116 2.28, C114 2.30, C115 2.37", "H123": "Mo101 1.67"}, "bader_charges_e": {"Mo101": 1.53, "H123": -0.26}, "gap_eV": {"r²SCAN+rVV10": 2.04, "HSE06-D3(BJ)": 3.17}, "band_edges_from_the_vacuum_eV": {"r²SCAN+rVV10": {"highest_filled": -4.55, "lowest_empty": -2.52}, "HSE06-D3(BJ)": {"highest_filled": -5.2, "lowest_empty": -2.02}}, "dipole_e_Å": -0.62, "other_bonds_since_the_reactants": "O96–Mo101 formed"}], "notes_on_the_results": {"doubts": ["Its top is no saddle, but a structure on the way that stands in for one, so it's rough."]}}], "rates": {"about": "Rates are by transition-state theory, from each named method's energies on r²SCAN+rVV10's structures, with a value for each temperature. The spread is the range of the methods' logarithms. rev-vdW-DF2 and optB88-vdW are close kin, so their agreement shows little. Gases are ideal, with their translation, rigid rotation, symmetry number and spin. Calculated vibrations are r²SCAN+rVV10's harmonic ones, of the whole molecule and of the surface's light atoms that it engages. A small imaginary one counts as real, and any under 50 cm⁻¹ is raised to that. Estimated vibrations come from a rule of ours, which turns a gas's rigid motions into soft vibrations and is fitted to calculated ones, so their prefactors are only typical ones. On 919 calculated states, most of them outside that fit, it misses the free energy's thermal part by 12% on average (about 13-fold in a rate at 280 °C), and by far more with bulky ligands, so it's shifted to match a like calculated state where there is one. Where H₂ meets a precursor's fragment, the estimate for a top or an added product is instead the median of the like calculated ones, which misses those by 7% on average. Every site is taken to cover 0.2 nm², to match the calculated one, to ignore its neighbours and to trap each molecule that strikes it while it's empty. Desorption follows from that by detailed balance. “At once” marks a constant over kT/h, about 10¹³ s⁻¹, where this theory fails and no spread is given. A reaction's rate is how fast an unreacted site is converted for good, if that were its only reaction. A product can fall back until its by-product leaves, or until a further step uses it up, which is assumed to take a second. Only the time that a site spends unreacted is counted, so a rate can exceed that step's. The rate includes the wait for a molecule, so it can't exceed the collisions, and methods that all reach that limit may still differ on the barrier. Tunnelling, other conformers and a weakly bound molecule's free gliding are left out, so the spread isn't the whole error. These are single steps on an ideal face, and not rates of growth.", "celsius": [150, 250, 350, 450], "gas_pressure_Pa": 10, "log10_collisions_with_a_site_per_second": [5.3, 5.2, 5.2, 5.1], "the_whole_molecule": {"vibrations": "calculated", "entropy_of_adsorption_J_per_mol_K_at_250_C_and_1_bar": -79, "desorption": {"log10_prefactor_per_second_at_250_C": 13.1, "arrhenius_activation_energy_eV_at_250_C": {"r²SCAN+rVV10": 0.04, "rev-vdW-DF2": 0.05, "optB88-vdW": 0.07, "HSE06-D3(BJ)": 0.07, "ωB97M-V": 0.05}, "log10_rate_constant_per_second": {"r²SCAN+rVV10": [12.6, 12.7, 12.7, 12.8], "rev-vdW-DF2": [12.5, 12.6, 12.7, 12.7], "optB88-vdW": [12.3, 12.5, 12.6, 12.6], "HSE06-D3(BJ)": [12.2, 12.4, 12.5, 12.6], "ωB97M-V": [12.5, 12.6, 12.7, 12.7], "spread": [0.4, 0.3, 0.2, 0.2]}}, "log10_share_of_sites_taken_if_it_did_not_react": {"r²SCAN+rVV10": [-7.3, -7.5, -7.6, -7.6], "rev-vdW-DF2": [-7.3, -7.4, -7.5, -7.6], "optB88-vdW": [-7.0, -7.3, -7.4, -7.5], "HSE06-D3(BJ)": [-7.0, -7.2, -7.3, -7.4], "ωB97M-V": [-7.3, -7.4, -7.5, -7.6], "spread": [0.3, 0.3, 0.3, 0.2]}}, "reactions": [{"equation": "MoH(C₅H₅)₂* + H₂ → MoH₂(C₅H₅)₂* + H*, with that H on an atom that held the fragment, and then MoC₁₀H₁₂ leaves to the gas", "note": "An approximate top stands in for its transition state, so its rate is rough.", "vibrations": "calculated", "over_its_transition_state_from_the_bound_molecule": {"log10_prefactor_per_second_at_250_C": 11.6, "arrhenius_activation_energy_eV_at_250_C": {"r²SCAN+rVV10": 1.22, "rev-vdW-DF2": 1.21, "optB88-vdW": 1.22, "HSE06-D3(BJ)": 1.23, "ωB97M-V": 1.26}, "log10_rate_constant_per_second": {"r²SCAN+rVV10": [-2.9, -0.1, 1.8, 3.1], "rev-vdW-DF2": [-2.8, 0.0, 1.8, 3.2], "optB88-vdW": [-2.9, -0.1, 1.8, 3.1], "HSE06-D3(BJ)": [-3.1, -0.2, 1.7, 3.0], "ωB97M-V": [-3.4, -0.5, 1.4, 2.8], "spread": [0.6, 0.5, 0.4, 0.4]}}, "log10_reverse_rate_constant_per_second": {"r²SCAN+rVV10": [-1.9, 1.2, 3.3, 4.9], "rev-vdW-DF2": [-0.8, 2.1, 4.0, 5.5], "optB88-vdW": [0.4, 3.0, 4.9, 6.2], "HSE06-D3(BJ)": [-3.6, -0.2, 2.1, 3.8], "ωB97M-V": [-2.1, 1.0, 3.1, 4.7], "spread": [4.0, 3.2, 2.8, 2.4]}, "desorption_of_its_by_product": {"log10_prefactor_per_second_at_250_C": 18.6, "arrhenius_activation_energy_eV_at_250_C": {"r²SCAN+rVV10": 1.09, "rev-vdW-DF2": 1.0, "optB88-vdW": 1.28, "HSE06-D3(BJ)": 1.19, "ωB97M-V": 1.12}, "log10_rate_constant_per_second": {"r²SCAN+rVV10": [5.6, 8.1, 9.8, 11.0], "rev-vdW-DF2": [6.7, 9.0, 10.5, 11.6], "optB88-vdW": [3.3, 6.3, 8.2, 9.6], "HSE06-D3(BJ)": [4.4, 7.1, 9.0, 10.3], "ωB97M-V": [5.3, 7.9, 9.6, 10.8], "spread": [3.4, 2.7, 2.3, 2.0]}}, "log10_chance_that_a_colliding_molecule_reacts_before_it_leaves": {"r²SCAN+rVV10": [-15.5, -12.8, -11.0, -9.6], "rev-vdW-DF2": [-15.3, -12.7, -10.9, -9.5], "optB88-vdW": [-15.2, -12.6, -10.8, -9.5], "HSE06-D3(BJ)": [-15.3, -12.7, -10.8, -9.5], "ωB97M-V": [-15.9, -13.2, -11.3, -9.9], "spread": [0.7, 0.6, 0.5, 0.4]}, "log10_rate_per_site_per_second_if_it_were_the_only_reaction": {"r²SCAN+rVV10": [-10.2, -7.6, -5.8, -4.5], "rev-vdW-DF2": [-10.0, -7.5, -5.7, -4.4], "optB88-vdW": [-9.9, -7.4, -5.6, -4.3], "HSE06-D3(BJ)": [-10.0, -7.4, -5.7, -4.4], "ωB97M-V": [-10.7, -8.0, -6.1, -4.8], "spread": [0.8, 0.6, 0.5, 0.5]}}, {"equation": "MoH(C₅H₅)₂* + H₂ → MoH₂(C₅H₅)* + CpH", "note": "A constrained structure stands in for its transition state, so its rate is rough.", "vibrations": "calculated and estimated", "over_its_transition_state_from_the_bound_molecule": {"log10_prefactor_per_second_at_250_C": 10.7, "log10_rate_constant_per_second": {"r²SCAN+rVV10": [-11.3, -7.1, -4.2, -2.2], "rev-vdW-DF2": [-11.2, -7.0, -4.2, -2.2], "optB88-vdW": [-12.1, -7.7, -4.8, -2.6], "HSE06-D3(BJ)": [-12.3, -7.9, -4.9, -2.8], "ωB97M-V": [-16.1, -11.0, -7.5, -5.0], "spread": [4.9, 4.0, 3.3, 2.8]}}, "log10_rate_per_site_per_second_if_it_were_the_only_reaction": {"r²SCAN+rVV10": [-18.6, -14.5, -11.8, -9.8], "rev-vdW-DF2": [-18.5, -14.5, -11.7, -9.7], "optB88-vdW": [-19.1, -15.0, -12.2, -10.1], "HSE06-D3(BJ)": [-19.2, -15.1, -12.2, -10.2], "ωB97M-V": [-23.4, -18.5, -15.1, -12.6], "spread": [4.9, 4.0, 3.4, 2.9]}}]}, "run_times": ["r²SCAN+rVV10 relaxation, with the learned potential PET-MAD choosing the steps, 12 runs (101 to 124 atoms): 50 to 325 s each on 16 vCPUs (AMD EPYC, Intel Xeon).", "r²SCAN+rVV10 single point, with a search for lower electronic states, 15 runs (101 to 124 atoms): 86 to 286 s each on 16 vCPUs (AMD EPYC, Intel Xeon).", "r²SCAN+rVV10 relaxation of a molecule in the DFT code, with the learned potential PET-MAD choosing the steps, 3 runs (2 to 23 atoms): 13 to 138 s each on 8 vCPUs (AMD EPYC, Intel Xeon).", "r²SCAN+rVV10 single point of a molecule in the DFT code, with a search for lower electronic states, 3 runs (2 to 23 atoms): 18 to 137 s each on 8 vCPUs (AMD EPYC, Intel Xeon).", "search for the step's paths with the learned potential PET-MAD and D3(BJ), 2 runs (124 atoms): 1,897 to 8,298 s each on 16 vCPUs (AMD EPYC).", "first guesses at the step's saddles with the learned potential PET-MAD and D3(BJ), 2 runs (124 atoms): 299 to 371 s each on 16 vCPUs (Intel Xeon).", "searches for saddles and their ends with a learned potential, and not DFT, 6 runs (124 atoms): 14 to 322 s each on one shared H100.", "turning groups about their bonds, with no energies, 2 runs: 2 to 3 s each on 4 vCPUs (AMD EPYC, Intel Xeon).", "checks of the proposed structures with the learned potential PET-MAD and D3(BJ), 2 runs (124 atoms): 230 to 438 s each on 8 vCPUs (AMD EPYC).", "r²SCAN+rVV10 search for saddles and their ends in the DFT code, with the learned potential PET-MAD choosing the steps, 2 runs (124 atoms): 6,286 to 6,385 s each on 32 vCPUs (Intel Xeon).", "search for the lowest product with the learned potential PET-MAD and D3(BJ), 2 runs (124 atoms): 469 to 505 s each on 16 vCPUs (Intel Xeon).", "r²SCAN+rVV10 search near a path's top in the DFT code, with the learned potential PET-MAD choosing the steps, 2 runs (124 atoms): 150 to 226 s each on 16 vCPUs (AMD EPYC, Intel Xeon).", "rev-vdW-DF2 single point, with a search for lower electronic states, 8 runs (101 to 124 atoms): 46 to 143 s each on 16 vCPUs (AMD EPYC, Intel Xeon).", "optB88-vdW single point, with a search for lower electronic states, 8 runs (101 to 124 atoms): 39 to 180 s each on 16 vCPUs (AMD EPYC, Intel Xeon).", "HSE06-D3(BJ) single point, with a search for lower electronic states, 8 runs (101 to 124 atoms): 172 to 572 s each on 16 vCPUs (AMD EPYC, Intel Xeon).", "ωB97M-V single point, with a search for lower electronic states, 8 runs (101 to 124 atoms): 317 to 2,157 s each on 16 vCPUs (AMD EPYC, Intel Xeon).", "anneals by molecular dynamics, and relaxations with a learned potential, and not DFT, 2 runs (113 to 124 atoms): 56 to 72 s each on one shared H100.", "rev-vdW-DF2 single point of a molecule in the DFT code, with a search for lower electronic states, 3 runs (2 to 23 atoms): 10 to 139 s each on 8 vCPUs (AMD EPYC, Intel Xeon).", "optB88-vdW single point of a molecule in the DFT code, with a search for lower electronic states, 3 runs (2 to 23 atoms): 10 to 140 s each on 8 vCPUs (AMD EPYC, Intel Xeon).", "HSE06-D3(BJ) single point of a molecule in the DFT code, with a search for lower electronic states, 2 runs (2 to 11 atoms): 9 to 46 s each on 8 vCPUs (AMD EPYC, Intel Xeon).", "ωB97M-V single point of a molecule in the DFT code, with a search for lower electronic states, 2 runs (2 to 11 atoms): 25 to 121 s each on 8 vCPUs (AMD EPYC, Intel Xeon).", "r²SCAN+rVV10 force constants by finite differences in the DFT code, 9 runs (101 to 124 atoms): 152 to 1,152 s each on 16 vCPUs (AMD EPYC, Intel Xeon).", "r²SCAN+rVV10 force constants by finite differences in the DFT code, 2 runs (2 to 23 atoms): 25 to 1,373 s each on 8 vCPUs (AMD EPYC, Intel Xeon).", "HSE06-D3(BJ) single point of a molecule in the DFT code, with a search for lower electronic states (23 atoms): 53 s on 16 vCPUs (AMD EPYC).", "ωB97M-V single point of a molecule in the DFT code, with a search for lower electronic states (23 atoms): 159 s on 16 vCPUs (Intel Xeon)."]}